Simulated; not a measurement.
{"formula": "Ca6SiBi2", "space_group": "P-62m", "property": "magnetic moments under pressure", "method": {"name": "r²SCAN+rVV10, from cells of slightly less and more volume with the shape and atoms relaxed, at 0 K", "program": "dft", "known_error": "In our tests of r²SCAN on three strongly magnetic metals, the net moment's fall with pressure was within 12% of the measured one in two of them, but three times too small in YFe₂, and in 29 crystals whose d ln m/d ln V was 1 or more, another meta-GGA found no magnetic order in half, and typically differed by a factor of two in the rest."}, "notes": ["The values leave out spin–orbit coupling."], "caution": "The crystal's structure or ground state is in some doubt; see the notes after the results.", "structure": {"cell": {"a": 8.328, "c": 4.605}, "sites": [["Ca", "3f", 0.3975, 0, 0], ["Ca", "3g", 0.7531, 0, 0.5], ["Si", "1a", 0, 0, 0], ["Bi", "2d", "1/3", "2/3", 0.5]], "relaxed_in": "r²SCAN+rVV10", "starting_structure": "a calculated one from the Alexandria database"}, "values": {"log_moment_slope_with_log_volume": 0.2, "hydrostatic_bulk_modulus_GPa": 37.4}, "ground_state": {"method": "r²SCAN+rVV10", "program": "dft", "energy_above_hull_meV_per_atom": 57, "magnetic_order": "ferromagnetic", "kind_of_order_is_decided_in_this_method": false}, "notes_on_the_results": {"notes": ["With 2% less and more volume (steps of 0.02 in ln V), and the shape and atoms relaxed, in the same magnetic order, the pressure changes by +0.78 and −0.72 GPa, which is a bulk modulus of 37.4 GPa. Each 1% of volume changes a by 0.32% and c by 0.36%.", "The integral of the spin density's size, which is 0.26 μB per atom, changes by −0.44% when squeezed and by +0.38% when stretched, so d ln m/d ln V is 0.20. The net moment doesn't change.", "The remaining notes are on the crystal's structure and ground state.", "DFT often gives a metal weak moments that the real one lacks, so this one's may not be real."]}, "run_times": {"this_property": ["r²SCAN+rVV10 relaxation in a fixed cell, 5 runs (9 atoms, 396 k-points, spin-polarised): from 25 s (1 step) to 48 s (2 steps) on 16 vCPUs (Intel Xeon), summing to 3.0 min."]}}